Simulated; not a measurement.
{"formula": "Nb2Se3S", "space_group": "P3m1", "property": "orbital make-up of the electronic states", "method": {"name": "r²SCAN+rVV10, with Löwdin's projections of the states", "program": "our DFT code", "known_error": "In our tests on 61 crystals, our DFT code and VASP agreed within 0.05 eV on a centre and 1 point on a share nine times in ten, but another choice of orbitals often changes a share by 10 to 60% of itself, and typically moves a centre by 0.1 eV, or by 0.3 for an early metal's d and 0.7 for a metal's p."}, "notes": ["Our DFT code projects the states on free atoms' orbitals, made orthogonal by Löwdin's method, and our own script averages over energy, so counts and shares are approximate.", "A shell's centre is the mean energy of the middle 80% of its filled states, over all its element's atoms, and its marks are the means around their 10% and 90% points. Its count includes its share of the bonds, so a formally empty shell has one too.", "Energies are from the Fermi level, and states are counted down to −17 eV. A shell may have gaps between its marks, so its centre is a mean and needn't be a level. Weight in a distant band can pull a mark far out, and the centre too.", "Densities of states are of both spins, and are converged to about 5%, except beside narrow peaks and in dips. Those at the Fermi level are averaged over about 0.1 eV, so beside a steep edge they take in its tail.", "The rest of the states lies in shells that aren't named, such as most elements' outer s, or in no orbital, as between the atoms. Most metals' empty p shells aren't projected on, so their neighbours' counts and shares take in part of that weight.", "These states are calculated without spin–orbit coupling, which would split Se 4p.", "The remaining notes are on the crystal's structure and ground state.", "r²SCAN+rVV10 can give a metal moments that are too large, or that the real one lacks, and can choose the wrong order."], "caution": "The crystal's structure or ground state is in some doubt; see the notes after the results.", "structure": {"cell": {"a": 3.442, "c": 12.649}, "sites": [["Nb", "1a", 0, 0, 0], ["Nb", "1a", 0, 0, 0.4854], ["Se", "1b", "1/3", "2/3", 0.1325], ["Se", "1b", "1/3", "2/3", 0.8673], ["Se", "1c", "2/3", "1/3", 0.6202], ["S", "1c", "2/3", "1/3", 0.3674]], "relaxed_in": "r²SCAN+rVV10", "starting_structure": "a calculated one from the Open Quantum Materials Database"}, "values": {"filled_shells": {"Nb 4d": {"electrons_per_atom": 4.0, "centre_eV": null, "lower_mark_eV": null, "upper_mark_eV": -0.6}, "Se 4p": {"electrons_per_atom": 4.3, "centre_eV": -2.97, "lower_mark_eV": -5.0, "upper_mark_eV": -1.2}, "S 3p": {"electrons_per_atom": 4.4, "centre_eV": -3.45, "lower_mark_eV": -5.2, "upper_mark_eV": -1.4}}, "states_at_the_fermi_level_per_eV_per_atom": 0.4, "mean_states_per_eV_per_atom_in_ranges_from_the_fermi_level": {"−1.5 to 0 eV": 0.51, "−0.3 to 0 eV": 0.23, "0 to 0.3 eV": 0.58, "0 to 1.5 eV": 0.22}, "shares_at_the_fermi_level_percent": {"Nb 4d": 75, "Se 4p": 11, "S 3p": 9, "the rest": 5}, "states_at_the_fermi_level_per_eV_per_atom_of_its_element": {"Nb 4d": 0.88, "Se 4p": 0.088, "S 3p": 0.21}}, "ground_state": {"method": "r²SCAN+rVV10", "program": "our DFT code", "energy_above_hull_meV_per_atom": 8, "magnetic_order": "ferromagnetic", "kind_of_order_is_decided_in_this_method": false}, "notes_on_the_results": {"notes": ["Part of Nb 4d lies far down, among the s bands, which pull its lower mark down to −8.4 eV, and can pull its centre too, which comes out at −3.00 eV, so neither is given as a value.", "Within 1.5 eV of the Fermi level the density of states, per eV and atom and averaged over about 0.1 eV, is highest (1.01) at the lower end of that range. Within 1.5 eV of the Fermi level it is lowest (0.029) at +1.20 eV.", "The remaining notes are on the crystal's structure and ground state.", "The magnetic order is undecided, since the lowest states are too close to rank with confidence."]}, "run_times": {"this_property": ["Our DFT code, r²SCAN+rVV10 single point with density of states (6 atoms, 432 k-points, 2,904-point k-mesh for the density of states, spin-polarised): 48 s on 16 vCPUs (AMD EPYC)."]}}